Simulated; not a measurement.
{"formula": "Cu2HgSnS4", "space_group": "Pmn2_1", "property": "band gap", "method": {"name": "HSE06, without phonons or spin–orbit coupling, but for the values that name the coupling", "program": "dft", "known_error": "In our tests on 80 compounds of Cu or Ag, HSE06 missed the measured gap by 0.35 eV on average, and was usually too narrow."}, "notes": ["The change that spin–orbit coupling makes to the gap is from HSE06 made self-consistent with it.", "The remaining notes are on the crystal's structure and ground state.", "r²SCAN puts Cu's and Ag's filled d levels too high, so such a compound's gap is typically 0.6 to 1.1 eV too narrow, and can close."], "values": {"band_gap_eV": 0.74, "gap_type": "direct", "valence_top_at": "Γ", "conduction_bottom_at": "Γ", "least_direct_gap_eV": 0.74, "band_gap_with_spin_orbit_eV": 0.73, "least_direct_gap_with_spin_orbit_eV": 0.73}, "measured": ["Measured on Cu2HgSnS4 (I-42m): band gap 0.9 eV (powder, diffuse reflectance).", "Measured on Cu2HgSnS4 (I-42m): band gap 0.83 eV (powder, UV/Vis/NIR diffuse reflectance).", "Measured on Cu2HgSnS4 (I-42m): optical gap 0.9 eV (at an unstated temperature)."], "structure": {"cell": {"a": 7.854, "b": 6.737, "c": 6.45}, "sites": [["Cu", "4b", 0.2501, 0.1647, 0], ["Hg", "2a", 0, 0.3379, 0.5069], ["Sn", "2a", 0, 0.6733, 1.0004], ["S", "2a", 0, 0.3216, 0.904], ["S", "2a", 0, 0.701, 0.3787], ["S", "4b", 0.2576, 0.1479, 0.3563]], "relaxed_in": "r²SCAN", "starting_structure": "a guess, made by putting other elements into a known structure and scaling its cell"}, "ground_state": {"method": "r²SCAN", "program": "dft", "energy_above_hull_meV_per_atom": 10, "band_gap_eV": 0.0, "band_gap_with_spin_orbit_eV": 0.0, "magnetic_order": "none"}, "notes_on_the_results": {"notes": ["The structure was relaxed as a metal's, since r²SCAN leaves it no gap."]}, "run_times": {"this_property": ["HSE06 single point with band energies, 4 runs (16 atoms): from 37 s (3×3×3 k-mesh, bands at 3 k-points) to 76 s (54 k-points, bands at 4 k-points) on 16 vCPUs (AMD EPYC), summing to 4.0 min.", "HSE06 single point, 2 runs (16 atoms): 71 s (3×3×3 k-mesh) and 4.2 min (54 k-points) on 16 vCPUs (AMD EPYC).", "HSE06+SOC single point (16 atoms, 3×3×3 k-mesh): 3.0 min on 16 vCPUs (AMD EPYC).", "HSE06+SOC single point with band energies (16 atoms, 3×3×3 k-mesh, bands at 7 k-points): 9.0 min on 16 vCPUs (AMD EPYC).", "Together these used 5.7 vCPU-hours."]}}